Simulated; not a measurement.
{"formula": "NaCo(SO4)2", "space_group": "C2/m", "property": "Bader charges", "method": {"name": "r²SCAN+U (U = 2.3 eV on Co), with Bader's analysis of the density", "program": "our DFT code", "known_error": "In our tests on over 100 crystals, our DFT code's and VASP's mean charges of an element differed by 0.01 e in the median, and by about 0.3 e at most, in perchlorates, where our DFT code's match a calculation with all the electrons."}, "notes": ["Sites are numbered by element in the order of the structure's list, and are given only where an element's atoms differ by 0.05 e or more.", "A Bader charge is not an oxidation state: in a salt it's usually smaller, and in an alloy it also counts how the atoms share the space.", "Our own script averages the atoms' charges, and gives any maximum of the density on a bond between two like atoms of a non-metal or metalloid to those atoms.", "The remaining notes are on the crystal's structure and ground state.", "In our tests on oxides, the gap in r²SCAN with a U missed measured ones by 0.5 eV on average, and was about as often too wide as too narrow.", "r²SCAN+U can choose the wrong magnetic order, or give one to a crystal that really has none."], "structure": {"cell": {"a": 7.946, "b": 5.191, "c": 7.025, "beta": 92.21}, "sites": [["Na", "2a", 0, 0, 0], ["Co", "2c", 0, 0, 0.5], ["S", "4i", 0.361, 0, 0.719], ["O", "4i", 0.2423, 0, 0.5505], ["O", "4i", 0.2813, 0, 0.8995], ["O", "8j", 0.0294, 0.2665, 0.2954]], "relaxed_in": "r²SCAN+U (U = 2.3 eV on Co)", "starting_structure": "a calculated one, made by putting other elements into a structure from the Materials Project or the Crystallography Open Database and relaxing it with the learned potential PET-OMat"}, "values": {"mean_charges_e": {"Na": 0.92, "Co": 1.86, "S": 4.09, "O": -1.37}, "charges_of_unlike_sites_e": {"O1": -1.35, "O2": -1.4, "O3": -1.37}, "mean_basin_volumes_Å3": {"Na": 8.9, "Co": 7.6, "S": 3.5, "O": 15.0}}, "ground_state": {"method": "r²SCAN+U", "program": "our DFT code", "energy_above_hull_meV_per_atom": 13, "magnetic_order": "antiferromagnetic", "kind_of_order_is_decided_in_this_method": false}, "run_times": {"this_property": ["Our DFT code, r²SCAN+U single point with Bader charges (24 atoms, 144 k-points, spin-polarised): 57 s on 16 vCPUs (AMD EPYC)."]}}